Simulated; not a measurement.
{"molecule": "Co(C2Me2)(CO)2(NO)", "what": "The cross section and rate for the ionisation of (2-butyne)dicarbonyl(nitrosyl)cobalt by electrons, with its polarisability, in the gas", "formula": "C6H6CoNO3", "ligands": {"C2Me2": "2-butyne", "CO": "carbonyl", "NO": "nitrosyl"}, "about": "Each species is calculated as one molecule in vacuum, in its lowest form found. Molecules are chosen to fill series, and some have never been made.", "series": ["The ions of Co(CO)2(NO)L (L neutral), in the gas"], "method": {"structure": "The lowest form found of the neutral, a singlet, from starts that the learned potential OrbMol-v2 proposed. It was relaxed in ωB97X-D3(BJ), in PySCF.", "cross_section": "The binary-encounter-Bethe (BEB) model of Kim and Rudd (Phys. Rev. A 50, 3954), a formula with no fitted constant, on the binding and kinetic energies of Hartree–Fock orbitals from PySCF 2.15.1. Those are in def2-TZVP. The level with the largest share (48%) of the orbital that ωB97X-D3(BJ)'s ion lacks is moved to ωB97M-V's vertical ionisation energy, as is any that lies above that, and the others keep Hartree–Fock's energies, which are often too deep. The rates depend strongly on those levels, so they're rougher than the peak. It's the total over all the ions that a collision gives, but leaves out excitation followed by autoionisation. Orbitals of like energies are listed together. Atoms beyond Ne have that basis uncontracted, and SBKJC core potentials, after Huo and Kim (Chem. Phys. Lett. 319, 576). Ionisation from those cores is left out.", "on_G₀W₀'s_levels": "The same sum, on ωB97X-D3(BJ)'s orbitals in that basis, with their binding energies from PySCF's G₀W₀ (density-fitted, by analytic continuation), and with no level moved. Each estimates a band of the photoelectron spectrum, without spin–orbit coupling, though beyond about 20 eV a real band often breaks up into satellites. Levels that DFT puts deeper than 40 eV only keep DFT's energies, and are marked so. A level's make-up is Löwdin's, in the free atoms' orbitals. Each spin has levels of its own, which only roughly stand for the ion's multiplets.", "dipole_and_polarisability": "ωB97M-V without its VV10 term, in PySCF, with all electrons in x2c-TZVPPall and diffuse functions. The polarisability is the electronic part alone, from the dipole in small static fields."}, "checks_against_measurements": ["On 1 measured peak cross section of a transition metal's compound, BEB on Hartree–Fock's levels is off by 0.30 Å² (2.0%), but that is too few to judge. BEB on G₀W₀'s levels is off by 9.7%.", "The rates, and the cross sections away from the peak, aren't checked.", "On 23 measured first photoelectron bands of transition metals' compounds (mostly closed shells), G₀W₀ is off by a mean of 0.25 eV (2.6%) and at most 0.7 eV, which passes the limit of 5% that was set beforehand. Their deeper levels aren't checked.", "On 16 measured polarisabilities (of hydrides, halides, three metallocenes and OsO4), ωB97M-V is off by a mean of 0.31 Å³ (3.6%), which passes the limit of 6% that was set beforehand, as do its trends. It had no case like this one, so this counts as unchecked."], "doubts": ["Some of these results are doubtful; see the notes after them."], "vertical_ionisation_energy_eV": {"ωB97M-V": 7.3, "PBE0-D3(BJ)": 7.36, "r²SCAN-D4": 7.6, "B2GP-PLYP-D3(BJ)": 8.13}, "Hartree–Fock_orbitals_[binding_eV,kinetic_eV,electrons]": [[8.3, 65.1, 2], [10.2, 103.3, 2, "moved to the ionisation energy"], [10.9, 80.9, 2], [11.6, 108.5, 2], [12.5, 148.5, 1], [12.5, 167.1, 1], [12.7, 108.6, 1], [12.8, 92.1, 1], [13.2, 134.4, 2], [14.6, 111.5, 2], [16.3, 28.6, 4], [16.8, 32.9, 2], [16.9, 28.7, 2], [17.1, 37.9, 2], [17.4, 76.1, 2], [17.7, 57.7, 6], [18.0, 56.9, 4], [18.1, 69.7, 2], [18.8, 39.3, 2], [19.0, 57.4, 2], [22.4, 70.4, 4], [23.7, 71.7, 2], [26.0, 41.2, 2], [28.0, 36.4, 2], [30.2, 42.8, 2], [39.6, 74.8, 2], [41.5, 77.8, 4], [78.0, 114.1, 2], [79.8, 114.7, 2], [81.8, 114.9, 2], [123.0, 60.4, 2], [307.8, 436.0, 12], [424.1, 602.0, 2], [561.5, 794.4, 6]], "BEB_cross_section_Å²": {"8 eV": 0.0774, "10 eV": 0.533, "12 eV": 1.08, "15 eV": 2.15, "20 eV": 4.86, "30 eV": 10.7, "50 eV": 16.7, "70 eV": 18.8, "100 eV": 19.4, "200 eV": 16.9, "500 eV": 10.8, "1000 eV": 6.75}, "its_peak": {"eV": 96, "Å²": 19.4}, "BEB_rate_coefficient_for_Maxwellian_electrons_m³_per_s": {"kT = 2 eV": {"with_the_methods'_highest_and_lowest_ionisation_energies": [4.9e-16]}, "kT = 3 eV": {"with_the_methods'_highest_and_lowest_ionisation_energies": [3.2e-15]}, "kT = 5 eV": {"with_the_methods'_highest_and_lowest_ionisation_energies": [1.9e-14]}}, "on_G₀W₀'s_levels": {"G₀W₀_levels_[binding_eV,kinetic_eV,electrons,make-up]": [[7.6, 91.6, 1, "29% N 2p, 28% O 2p"], [7.6, 137.8, 1, "55% Co 3d, 23% C 2p"], [7.9, 87.8, 1, "35% N 2p, 34% O 2p"], [8.3, 131.5, 1, "46% Co 3d, 32% C 2p"], [8.4, 154.2, 2, "72% Co 3d"], [8.6, 132.9, 2, "46% Co 3d, 27% C 2p"], [9.5, 130.4, 1, "53% Co 3d, 30% C 2p"], [9.5, 183.2, 1, "83% Co 3d"], [10.4, 123.2, 1, "52% Co 3d, 33% C 2p"], [10.6, 47.1, 1, "72% C 2p"], [10.9, 55.9, 1, "67% C 2p"], [11.2, 106.2, 1, "42% Co 3d, 40% C 2p"], [14.6, 43.0, 1, "46% C 2p, 22% H 1s"], [14.6, 51.5, 2, "44% O 2p, 32% N 2p"], [14.8, 84.5, 1, "27% Co 3d, 27% O 2p"], [14.9, 33.7, 2, "52% C 2p, 29% H 1s"], [15.0, 49.1, 2, "45% C 2p"], [15.1, 27.6, 1, "61% C 2p, 34% H 1s"], [15.2, 38.8, 3, "68% C 2p"], [15.4, 30.6, 2, "64% C 2p, 22% H 1s"], [15.7, 68.8, 1, "42% O 2p, 21% C 2p"], [15.9, 54.8, 10, "56% O 2p, 25% C 2p"], [16.1, 48.3, 1, "40% C 2p, 39% O 2p"], [16.3, 58.4, 1, "40% O 2p"], [16.7, 39.2, 2, "59% C 2p"], [16.8, 66.8, 1, "45% O 2p, 20% N 2p"], [18.9, 70.3, 3, "50% O 2p, 21% C 2s"], [19.1, 65.3, 1, "43% O 2p, 25% C 2s"], [20.2, 73.6, 1, "36% N 2s, 21% O 2s"], [21.8, 73.7, 1, "37% N 2s, 21% O 2s"], [22.5, 43.4, 2, "38% C 2p, 36% C 2s"], [24.3, 37.4, 2, "53% C 2s, 25% H 1s"], [25.5, 43.0, 2, "76% C 2s"], [34.7, 78.2, 5, "56% O 2s"], [35.4, 77.2, 1, "49% O 2s, 26% N 2s"], [67.6, 113.9, 3, "99% Co 3p", "DFT's"], [69.9, 114.9, 3, "99% Co 3p", "DFT's"], [105.7, 60.0, 1, "96% Co 3s", "DFT's"], [107.8, 60.4, 1, "96% Co 3s", "DFT's"], [281.3, 435.4, 12, "99% C 1s", "DFT's"], [395.0, 601.4, 2, "100% N 1s", "DFT's"], [525.1, 793.7, 6, "100% O 1s", "DFT's"]], "BEB_cross_section_Å²": {"8 eV": 0.0421, "10 eV": 0.622, "12 eV": 1.5, "15 eV": 2.85, "20 eV": 7.06, "30 eV": 14.1, "50 eV": 20.7, "70 eV": 22.9, "100 eV": 23.3, "200 eV": 20.0, "500 eV": 12.6, "1000 eV": 7.87}, "its_peak": {"eV": 90, "Å²": 23.3}, "BEB_rate_coefficient_for_Maxwellian_electrons_m³_per_s": {"kT = 2 eV": 7.9e-16, "kT = 3 eV": 4.9e-15, "kT = 5 eV": 2.8e-14, "kT = 10 eV": 1.4e-13}, "agreement": "Its first level, at 7.58 eV, is 4% above ωB97M-V's vertical ionisation energy. Its peak is 20% above that on Hartree–Fock's levels, and its rate at kT = 3 eV is 35% above theirs."}, "in_ωB97M-V": {"dipole_moment_D": 3.64, "mean_polarisability_Å³": 18.6}, "atoms_in_ωB97X-D3(BJ)_Å": "Co 0.000 0.000 0.000; C 1.302 -1.807 -2.279; C 1.480 -0.575 -1.490; C 1.904 0.463 -0.979; C 2.717 1.632 -0.596; H 0.439 -1.718 -2.956; H 1.127 -2.669 -1.619; H 2.202 -2.002 -2.884; H 2.205 2.570 -0.858; H 2.903 1.639 0.489; H 3.686 1.605 -1.118; C -1.402 -0.457 -1.082; O -2.302 -0.750 -1.717; C -0.331 1.765 0.329; O -0.566 2.856 0.566; N 0.118 -0.962 1.411; O -0.060 -1.543 2.409", "notes_on_the_results": {"doubts": ["Hartree–Fock's electronic state is only partly like DFT's, so the sum on its levels is rougher than usual.", "In ωB97M-V, Co(C2Me2)(CO)2(NO) is a mixture of spins (⟨S²⟩ is 0.96, against 0.00 for a pure singlet), and no energy is corrected for that.", "In ωB97M-V, Co(C2Me2)(CO)2(NO)⁺ at the neutral's structure is a mixture of spins (⟨S²⟩ is 1.41, against 0.75 for a pure doublet), and no energy is corrected for that.", "In B2GP-PLYP-D3(BJ), Co(C2Me2)(CO)2(NO)⁺ at the neutral's structure slid away from the electronic state that it started in."]}, "run_times": ["ωB97X-D3(BJ) relaxations of a neutral species, with its vibrations, and its single points in four functionals and with spin–orbit coupling, and its ions at that structure, its Hartree–Fock orbitals and its dipole in small fields, in PySCF (17 atoms): 4,186 s on 8 vCPUs (AMD EPYC).", "ωB97X-D3(BJ) single points of a neutral and its cation, with the neutral's Hartree–Fock orbitals and G0W0 levels, in PySCF (17 atoms): 958 s on 8 vCPUs (AMD EPYC)."]}